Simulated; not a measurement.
{"formula": "HgFeBr4", "space_group": "P-42c", "property": "electric field gradients and quadrupole couplings", "method": {"name": "r²SCAN+U+rVV10 (U = 2.5 eV on Fe)", "program": "dft", "known_error": "These runs use the DFT code's usual PAW data, as the ground state did."}, "notes": ["The gradients are for atoms at rest. Vzz is the tensor's principal value of largest size. A coupling is the size of eQVzz/h, for the isotope's tabulated quadrupole moment Q (Stone, IAEA, INDC(NDS)-0833, 2021).", "Spin–orbit coupling is left out, which can move the gradients at and beside Hg. In our tests it moved some heavy elements' by next to nothing, and Bi's in Bi₂Se₃ by over half.", "We haven't compared a gradient at Hg with measurement, so the known error doesn't cover it.", "The gradients are those of the magnetic state, whose order, uneven filling of the orbitals or slight distortion can give a site a gradient or an asymmetry that the structure's symmetry forbids. Where it makes a site's atoms differ, the largest is given. An NQR line leaves out the hyperfine field of that order, which would split it.", "The remaining notes are on the crystal's structure and ground state.", "In our tests on five chlorides and bromides, the gap in r²SCAN with a U was up to 1.5 eV too narrow.", "r²SCAN+U+rVV10 can choose the wrong magnetic order, or give one to a crystal that really has none."], "caution": "Some of these results are doubtful; see the notes after them.", "structure": {"cell": {"a": 5.709, "c": 11.605}, "sites": [["Hg", "2e", 0, 0, 0], ["Fe", "2b", 0.5, 0, 0.25], ["Br", "8n", 0.269, 0.2685, 0.6299]], "relaxed_in": "r²SCAN+U+rVV10 (U = 2.5 eV on Fe)", "starting_structure": "a calculated one from the Alexandria database"}, "values": {"sites": {"Hg": {"Vzz_1e21_V_per_m2": -0.99, "asymmetry": 0.0, "Vzz_axis": "along c", "isotope": "201Hg", "quadrupole_coupling_size_MHz": 9.24, "highest_NQR_line_MHz": 4.62}, "Fe": {"Vzz_1e21_V_per_m2": 19.7, "asymmetry": 0.5}, "Br": {"Vzz_1e21_V_per_m2": -25.7, "asymmetry": 0.89, "isotope": "79Br", "quadrupole_coupling_size_MHz": 192, "highest_NQR_line_MHz": 108}}}, "ground_state": {"method": "r²SCAN+U+rVV10", "program": "dft", "energy_above_hull_meV_per_atom": 67, "magnetic_order": "antiferromagnetic", "kind_of_order_is_decided_in_this_method": false}, "notes_on_the_results": {"notes": ["Where the asymmetry is near 1, Vzz's sign and axis say little.", "The remaining notes are on the crystal's structure and ground state.", "The magnetic order is undecided, since the lowest states are too close to rank with confidence.", "The electrons with a U may settle in several states, and this is the lowest that a search found in this cell."]}, "run_times": {"this_property": ["r²SCAN+U+rVV10 single point with electric field gradients (12 atoms, 128 k-points, spin-polarised): 4.8 min on 4 vCPUs (Intel Xeon)."]}}